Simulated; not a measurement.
{"formula": "BaCuP", "space_group": "P6_3/mmc", "property": "optical response and colour of a metal", "method": {"name": "r²SCAN", "program": "dft", "known_error": "In our tests on 21 metals, its reflectance near 633 nm missed the measured one by 4 percentage points in the median, but by 19 to 28 in copper, TiN and AuAl₂, and in an earlier test by 38 in VN."}, "notes": ["The spectrum is that of independent particles, without local fields or spin–orbit coupling. The free electrons' damping isn't calculated, but taken as 0.1 eV. The transitions between bands are smeared by 0.1 eV, and their lifetimes, which would smooth peaks and dips, are left out.", "A reflectance is a flat surface's at normal incidence, and the colour is that of its mirror reflection in daylight. They and ε are means over polarisations. The film is free-standing and has that mean ε, and the sunlight is AM1.5G. The sphere is far smaller than the wavelength, and a value for a range is a mean over photon energy.", "r²SCAN puts the filled d bands of Cu too high, so any transitions from them begin too low, in a true metal by some tenths of an eV."], "caution": "Some of these results are doubtful; see the notes after them.", "values": {"unscreened_plasma_energy_of_free_electrons_eV": null, "polarisation_of_plasmon_and_onset": "none, as they are those of the mean ε", "lowest_plasmon_eV": null, "interband_onset_eV": null, "reflectance_percent": {"450 nm": 38, "550 nm": 40, "633 nm": 40, "650 nm": 40}, "permittivity_at_633_nm": {"ε1": 13, "ε2": 12}, "interband_ε2": {"0.5 eV": 0.45, "0.75 eV": 0.13, "1 eV": 1.3, "1.25 eV": 2.3, "1.5 eV": 3.3, "2 eV": 12, "3 eV": 9.3, "5 eV": 6.3}, "colour_CIELAB": {"L*": 69, "a*": 0, "b*": 3, "C*": 3}, "sunlight_absorbed_by_an_opaque_piece_percent": 65, "daylight_through_a_10_nm_film_percent": 35, "width_of_hyperbolic_range_eV": 0.08, "absorption_of_a_small_sphere_in_water_um2_per_um3": {"400 to 700 nm": 12, "700 to 1350 nm": 1.4}, "mean_interband_ε2_from_800_to_2500_nm": 1.4}, "structure": {"cell": {"a": 4.189, "c": 9.21}, "sites": [["Ba", "2a", 0, 0, 0], ["Cu", "2c", "1/3", "2/3", 0.25], ["P", "2d", "1/3", "2/3", 0.75]], "relaxed_in": "r²SCAN", "starting_structure": "a calculated one from the Materials Project"}, "ground_state": {"method": "r²SCAN", "program": "dft", "energy_above_hull_meV_per_atom": 0, "magnetic_order": "none"}, "notes_on_the_results": {"notes": ["In this method it is a semimetal, whose few free carriers depend on how the Fermi level is smeared. Their plasma energy comes out about 1.4 eV (1.6 across c and 1.0 along c), which is too rough to count as a value, and the plasmon gets none either.", "Up to 8 eV, the mean ε₂ of the transitions between bands has local peaks of 12 at 2.1 eV, 9.8 at 4.1 eV and 7.9 at 5.4 eV. It is already over 1 at 0.3 eV, the lowest energy that is looked at, so no onset is given. But it falls under 1 higher up. Counting only energies below 5 eV, it stays there longest from 0.44 eV, and that stretch ends at 0.96 eV.", "At 633 nm, by axis, ε is 13 + 15i across c and 13 + 4.1i along c. Depending on the polarisation, it reflects 44% across c and 33% along c, a contrast of 12 points by the unrounded values.", "The absorption of a small sphere of it in water has no strong, clear peak between 0.5 and 5 eV, but rises to 44 μm² per μm³ by 5 eV. The sphere's plasmon needs ε₁ near −3.5 and a small ε₂.", "From 0.34 eV to 0.42 eV the crystal is hyperbolic: ε₁ is negative for one polarisation and positive for another, and in both larger in size than ε₂. The loss matters least at 0.36 eV, where ε is −11 + 9.1i across c and 3.1 + 1.9i along c. Its lower end is set by the positive ε₁, where ε is 1.9 + 2.4i along c. Its upper end is set by the negative ε₁, where ε is −4.4 + 4.5i across c.", "The remaining notes are on the crystal's structure and ground state.", "Learned potentials relaxed some other structures of this formula and put them higher, and DFT didn't calculate them, so one may still be lower."]}, "run_times": {"this_property": ["r²SCAN single point with independent-particle optics (6 atoms, 605 k-points, 50 empty bands): 20 min on 4 vCPUs (Intel Xeon)."]}}